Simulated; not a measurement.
{"formula": "TmPt3", "space_group": "Pm-3m", "property": "relaxed structure and ground state", "method": {"name": "LDA", "program": "our DFT code", "in_general": "The crystal is relaxed with density functional theory in our DFT code, a plane-wave PAW code, using LDA, the local density approximation, with spin. DFT starts from a learned potential's guess (PET-MAD or PET-OMat) where that lies near the starting structure, and from the starting structure too where the guess goes far. A few collinear magnetic orders are tried wherever a moment survives, and the relaxation keeps the starting symmetry unless such an order lowers it. All this is at 0 K, for perfectly ordered crystals, without zero-point energy, spin–orbit coupling, a Hubbard U or long-range dispersion forces.", "caveats": ["Holding 4f in the core can leave false steps in formation energy against La and Lu, which keep it in the valence. We haven't measured them in LDA. A frozen 4f shell overstates the lanthanides' contraction. In our r²SCAN tests against measured cells, insulators' volumes were typically 2% too large with Pr or Nd and 1 to 2% too small with Dy to Tm, against 0.5% too large with Y, La or Lu.", "Its PAW files were made for PBE, and in tests two programs' LDA formation energies typically differed by 0.01 eV per atom, and by 0.02 in oxides.", "Our PAW files hold the 4f electrons of Tm in the core, as those of a trivalent ion, so its 4f moments and levels are left out unless a method treats that shell by name."]}, "notes": ["Tm is calculated as trivalent, with its 4f electrons held in the core, so their moment and levels are left out. Its PAW file is pslibrary's, regenerated by Quantum ESPRESSO 7.5's atomic code with an added f projector that was set by agreement with VASP.", "Holding 4f in the core can leave false steps in formation energy against La and Lu, which keep it in the valence. We haven't measured them in LDA. A frozen 4f shell overstates the lanthanides' contraction. In our r²SCAN tests against measured cells, insulators' volumes were typically 2% too large with Pr or Nd and 1 to 2% too small with Dy to Tm, against 0.5% too large with Y, La or Lu."], "structure": {"cell": {"a": 3.996}, "sites": [["Tm", "1a", 0, 0, 0], ["Pt", "3c", 0, 0.5, 0.5]], "relaxed_in": "LDA", "starting_structure": "a measured one from the Crystallography Open Database", "before_relaxation": {"space_group": "Pm-3m", "cell": {"a": 4.04}, "sites": [["Tm", "1a", 0, 0, 0], ["Pt", "3c", 0, 0.5, 0.5]]}}, "values": {"volume_Å3_per_atom": 15.95, "density_g_per_cm3": 19.63, "formation_energy_eV_per_atom": -1.126, "band_gap_eV": 0.0, "magnetic_order_without_4f_moments": "none"}, "measured": ["Measured at an unlisted temperature: a = 4.040 Å (Erdmann and Keller, Journal of Solid State Chemistry 7, 40, 1973; COD 1523571). The relaxed volume is 3.2% smaller."], "notes_on_the_results": {"notes": ["Relaxed TmPt₃: space group Pm-3m, 4 atoms in the primitive cell, 15.95 Å³ per atom, 19.63 g/cm³", "Neighbours: Tm has 12 Pt at 2.83 Å [cuboctahedron]. Pt has 4 Tm at 2.83 Å and 8 Pt at 2.83 Å [cuboctahedron]. The shortest Tm–Tm distance is 4.00 Å.", "Formation energy: −1.126 eV per atom, from hcp Tm (space group P6_3/mmc) and fcc Pt (space group Fm-3m).", "Magnetism: no moments. No lower state came from starting with parallel spins. Tm's 4f moment is left out, since its 4f electrons are held in the core.", "Band gap (LDA): none, so it is a metal. The density of states at the Fermi level, averaged over about 0.1 eV, is 0.72 per eV per atom."]}, "run_times": {"this_calculation": ["Our DFT code, LDA single point, 4 runs (4 atoms): from 2 s (128 k-points, spin-polarised) to 4 s (500 k-points, spin-polarised, light settings) on 4 vCPUs (AMD EPYC), summing to 10 s.", "Our DFT code, LDA relaxation, 2 runs (4 atoms): 14 s (9×9×9 k-mesh, 5 steps) and 17 s (3,456 k-points, 4 steps) on 4 vCPUs (AMD EPYC).", "Our DFT code, LDA single point with band energies (4 atoms, 686 k-points, bands at 140 k-points): 3 s on 4 vCPUs (AMD EPYC).", "Together these used 2.9 vCPU-minutes."]}}